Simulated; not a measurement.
{"property": "how strain changes a hop's barrier", "host": "fluorite-type NiSi2", "formula": "NiSi2", "defect": "an interstitial F", "symbol": "F_i", "method": "Plane-wave PAW DFT, in a supercell of 96 sites with 4×4×4 k-points, Methfessel–Paxton smearing of 0.2 eV and the defect's own symmetry, at 0 K and without vibrations, dispersion or spin–orbit coupling. The starts are the lowest form and the highest saddle of the lowest path for long-range travel that a search with elastic bands had found in r²SCAN, without strain and with an older build. PBEsol relaxed the atoms to 0.005 eV/Å without strain, and to 0.01 at each strain of the series. The saddle, to twice those forces, came from a minimum-mode search on 2×2×2 k-points that tested its curvature and order once but not its ends, and was mostly followed by relaxations across that mode and our own Newton steps along it. r²SCAN and RPBE each moved the atoms again, without strain. Each method has its own lattice and elastic constants, and its cutoff's middle is 510 eV in PBEsol, 570 eV in r²SCAN and 510 eV in RPBE. Each relaxed cell was searched for lower electronic states of that symmetry. A strained one starts from the unstrained structure and magnetic order, so another form may come lower under strain. Dipoles come from the stress less the perfect supercell's, averaged over the defect's own symmetry.", "known_error": "This kind missed its check against measurements. The main methods missed five measured migration volumes, all small and four of them in metals, by 93% of their mean size on average, and one in its sign. PBEsol came within 15% on average of ten activation volumes of diffusion in Cu, Ag, Au and Al, but those are mostly the vacancy's formation. Five interstitials' anisotropies at rest in bcc metals came within 4% on average, though four were measured only as one range. No compound or saddle's anisotropy was checked. The k-mesh suits the barrier and the migration volume, in which its error mostly cancels, but is coarse for each state's own relaxation volume and dipole. ", "definitions": "Strain and stress are positive in tension. The conventional cell's a lies along x and its b in the plane of x and y, and tensors are listed as xx, yy, zz, yz, xz and xy. The elastic dipole is minus the formation energy's slope in the strain, with the atoms' chemical potentials fixed. The relaxation volume is that energy's slope in the pressure, where 1 Å³ is 6.24 meV/GPa. It's the crystal's change of volume at a fixed number of sites. An atom's listed neighbours are only its nearest, and may leave out bonds that are over about a tenth longer. The barrier is the saddle's energy over the lowest form's, which needn't lie beside it, and leaves out the defect's formation. The migration dipole is the saddle's less the mean over the lowest form's orientations, and a positive migration volume means that pressure raises the barrier. Under biaxial strain the crystal is a film on the named plane with a free face, and under uniaxial stress a bar along the named direction with free sides, both by linear elasticity. Slopes are for the printed orientation under each equivalent plane or direction. The series takes at each sign the one that lowers the energy most, as if the defect could turn, and does so for the form and the saddle separately, so it gives the easiest copy of this hop, which needn't be enough for long-range travel. The barrier's slopes hold only while a strain splits the lowest form's orientations by less than kT.", "notes": ["The series has no value for the saddle at a biaxial strain of -2% and a biaxial strain of +2%, since the search left this saddle."], "host_crystal": {"space_group": "Fm-3m", "a_b_c_Å": {"PBEsol": [5.39, 5.39, 5.39], "r²SCAN": [5.386, 5.386, 5.386], "RPBE": [5.479, 5.479, 5.479]}, "volume_per_atom_Å3": {"PBEsol": 13.05, "r²SCAN": 13.02, "RPBE": 13.7}, "bulk_modulus_GPa": {"PBEsol": 160, "r²SCAN": 162, "RPBE": 138}, "elastic_constants_in_PBEsol_GPa": {"C11": 198, "C12": 141, "C44": 81}}, "lowest_form": {"structure_in_PBEsol": {"point_group_within_0.04_Å": "m-3m", "in_words": "One F lies between the sites, with 8 Si at 2.35 Å.", "nearest_atoms_Å": ["F 0.00 0.00 0.00", "Si 1.36 -1.36 -1.36", "Si -1.36 1.36 -1.36", "Si -1.36 -1.36 -1.36", "Si 1.36 1.36 1.36", "Si 1.36 1.36 -1.36", "Si -1.36 1.36 1.36", "Si -1.36 -1.36 1.36", "Si 1.36 -1.36 1.36"]}, "Bader_charges_and_volumes_in_PBEsol": "F -0.89 e and 8.2 Å³; the perfect host's Ni -0.98 e and 13.4 Å³; the perfect host's Si +0.49 e and 12.9 Å³", "elastic_dipole_eV": {"PBEsol": [5.3, 5.3, 5.3, 0.0, 0.0, 0.0], "r²SCAN": [5.5, 5.5, 5.5, 0.0, 0.0, 0.0], "RPBE": [5.1, 5.1, 5.1, 0.0, 0.0, 0.0]}, "relaxation_volume_Å3": {"PBEsol": 5.3, "r²SCAN": 5.4, "RPBE": 6.0}}, "saddle": {"structure_in_PBEsol": {"point_group_within_0.04_Å": "m", "in_words": "One F lies between the sites, with 2 Si at 1.82 Å and 1 Ni at 2.14 Å. The host's other largest moves are Si by 0.43 Å, Si by 0.43 Å and Ni by 0.38 Å.", "nearest_atoms_Å": ["F 0.00 0.00 0.00", "Si 1.60 0.87 -0.04", "Si -1.60 0.87 -0.04", "Ni 0.00 -1.00 -1.90"]}, "Bader_charges_and_volumes_in_PBEsol": "F -0.99 e and 9.3 Å³", "elastic_dipole_eV": {"PBEsol": [14.3, 14.2, 10.2, 8.3, 0.0, 0.0], "r²SCAN": [14.9, 13.6, 8.9, 8.8, 0.0, 0.0], "RPBE": [13.8, 13.2, 9.1, 7.2, 0.0, 0.0]}, "relaxation_volume_Å3": {"PBEsol": 12.9, "r²SCAN": 12.4, "RPBE": 14.0}}, "hop": {"largest_moves_between_its_ends": "F by (0.0, 1.1, -1.6) Å", "barrier_eV": {"PBEsol": 1.19, "r²SCAN": 1.02, "RPBE": 0.95}, "migration_dipole_eV": {"PBEsol": [8.9, 8.8, 4.9, 8.3, 0.0, 0.0], "r²SCAN": [9.4, 8.1, 3.4, 8.8, 0.0, 0.0], "RPBE": [8.6, 8.0, 3.9, 7.2, 0.0, 0.0]}, "migration_volume_Å3": {"PBEsol": 7.5, "r²SCAN": 6.9, "RPBE": 8.0}, "slopes_of_the_barrier": {"meV_per_%_of_biaxial_strain": {"(0 0 1)": {"PBEsol": -108, "r²SCAN": -128, "RPBE": -111}, "(0 1 0)": {"PBEsol": -12, "r²SCAN": -15, "RPBE": -12}, "(1 0 0)": {"PBEsol": -10, "r²SCAN": 14, "RPBE": 3}}, "meV_per_%_of_strain_under_uniaxial_stress": {"[1 0 0]": {"PBEsol": -32, "r²SCAN": -46, "RPBE": -37}, "[0 1 0]": {"PBEsol": -31, "r²SCAN": -29, "RPBE": -28}, "[0 0 1]": {"PBEsol": 25, "r²SCAN": 37, "RPBE": 30}}}, "classical_rates_with_an_assumed_prefactor_of_1e13_per_s": {"at_400_°C": {"log10_of_hops_per_s": {"PBEsol": 4.1, "r²SCAN": 5.3, "RPBE": 5.9}, "factor_at_1_GPa_of_pressure": {"PBEsol": 0.44, "r²SCAN": 0.47, "RPBE": 0.42}, "range_of_the_methods_in_decades": 1.8}}}, "agreement_of_the_methods": "Each of the defect's volumes and slopes has 3 methods. Of the 9 that aren't close to zero, they differ on the sign of 1 (the biaxial slope for the barrier on (1 0 0)), and their range is a median 15% of the largest size.", "series_in_PBEsol": {"hydrostatic_pressure": {"volume_change_%": [-1.5, 0.0, 1.5], "pressure_GPa": [2.49, 0.0, -2.32], "lowest_form": {"mean_distance_from_F_to_its_8_nearest_Si_Å": [2.336, 2.348, 2.36]}, "saddle": {"mean_distance_from_F_to_its_2_nearest_Si_Å": [1.807, 1.82, 1.835]}, "barrier_eV": [1.307, 1.19, 1.08]}, "biaxial_strain_on_(0 0 1)_unless_another_is_named": {"strain_%": [-2.0, -1.0, 0.0, 1.0, 2.0], "stress_GPa": [-3.01, -1.44, 0.0, 1.37, 2.76], "volume_change_per_unit_strain": 0.57, "lowest_form": {"mean_distance_from_F_to_its_8_nearest_Si_Å": [2.341, 2.344, 2.348, 2.353, 2.358]}, "saddle": {"plane": [null, "(1 0 0)", null, "(0 0 1)", null], "mean_distance_from_F_to_its_2_nearest_Si_Å": [null, 1.811, 1.82, 1.822, null]}, "barrier_eV": [null, 1.21, 1.19, 1.086, null]}, "uniaxial_stress_along_[1 0 0]_unless_another_is_named": {"strain_%": [-1.0, 0.0, 1.0], "stress_GPa": [-0.8, 0.0, 0.81], "volume_change_per_unit_strain": 0.17, "lowest_form": {"mean_distance_from_F_to_its_8_nearest_Si_Å": [2.347, 2.348, 2.35]}, "saddle": {"direction": ["[0 0 1]", null, "[1 0 0]"], "mean_distance_from_F_to_its_2_nearest_Si_Å": [1.817, 1.82, 1.82]}, "barrier_eV": [1.168, 1.19, 1.161]}}, "run_times": ["PBEsol relaxation and search for lower states of the perfect supercell, in the DFT code (96 atoms): 48 s on 16 vCPUs (AMD EPYC).", "PBEsol relaxation and search for lower states, in the DFT code (97 atoms): 106 s on 16 vCPUs (AMD EPYC).", "PBEsol relaxations and searches for lower states under strain of the perfect supercell, in the DFT code, 5 runs (96 atoms): 95 to 272 s each on 16 vCPUs (AMD EPYC).", "PBEsol relaxations and searches for lower states under strain, in the DFT code, 3 runs (97 atoms): 194 to 535 s each on 16 vCPUs (AMD EPYC).", "PBEsol saddle search, in the DFT code (97 atoms): 288 s on 16 vCPUs (AMD EPYC).", "PBEsol saddle search and search for lower states, in the DFT code (97 atoms): 1,871 s on 16 vCPUs (AMD EPYC).", "PBEsol saddle searches and searches for lower states under strain, in the DFT code, in which at least one calculation stopped for want of memory, 3 runs (97 atoms): 273 to 433 s each on 16 vCPUs (AMD EPYC).", "PBEsol saddle searches and searches for lower states under strain, in the DFT code, 3 runs (97 atoms): 408 to 3,464 s each on 32 vCPUs (AMD EPYC).", "r²SCAN relaxation and search for lower states of the perfect supercell, in the DFT code (96 atoms): 98 s on 16 vCPUs (AMD EPYC).", "r²SCAN relaxation and search for lower states, in the DFT code (97 atoms): 168 s on 16 vCPUs (AMD EPYC).", "r²SCAN saddle search and search for lower states, in the DFT code (97 atoms): 2,469 s on 16 vCPUs (AMD EPYC).", "RPBE relaxation and search for lower states of the perfect supercell, in the DFT code (96 atoms): 45 s on 16 vCPUs (AMD EPYC).", "RPBE relaxation and search for lower states, in the DFT code (97 atoms): 74 s on 16 vCPUs (AMD EPYC).", "RPBE saddle search and search for lower states, in the DFT code (97 atoms): 395 s on 16 vCPUs (AMD EPYC)."]}